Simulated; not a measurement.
{"formula": "Y6Ag5Sn", "space_group": "Immm", "property": "electric field gradients and quadrupole couplings", "method": {"name": "r²SCAN", "program": "dft", "known_error": "In our tests on 74 crystals, 83 quadrupole couplings of various elements lay typically 10% from the measured ones, and within 25% four times in five, though small ones can be far off."}, "notes": ["The gradients are for atoms at rest. Vzz is the tensor's principal value of largest size. A site's number counts its element's sites in the structure's order.", "Spin–orbit coupling is left out, which can move the gradients at and beside Sn. In our tests it moved some heavy elements' by next to nothing, and Bi's in Bi₂Se₃ by over half."], "caution": "Some of these results are doubtful; see the notes after them.", "structure": {"cell": {"a": 5.15, "b": 7.322, "c": 15.522}, "sites": [["Y", "4g", 0, 0.2435, 0], ["Y", "8l", 0, 0.2538, 0.3309], ["Ag", "2b", 0, 0.5, 0.5], ["Ag", "4i", 0, 0, 0.1657], ["Ag", "4j", 0.5, 0, 0.3305], ["Sn", "2c", 0.5, 0.5, 0]], "relaxed_in": "r²SCAN", "starting_structure": "a calculated one from the Alexandria database"}, "values": {"sites": {"Y1": {"Vzz_1e21_V_per_m2": -0.58, "asymmetry": 0.62}, "Y2": {"Vzz_1e21_V_per_m2": 0.51, "asymmetry": 0.71}, "Ag1": {"Vzz_1e21_V_per_m2": 5.13, "asymmetry": 0.29, "Vzz_axis": "along b"}, "Ag2": {"Vzz_1e21_V_per_m2": -0.61, "asymmetry": 0.57, "Vzz_axis": "along c"}, "Ag3": {"Vzz_1e21_V_per_m2": -2.27, "asymmetry": 0.74, "Vzz_axis": "along b"}, "Sn": {"Vzz_1e21_V_per_m2": 2.09, "asymmetry": 0.02}}}, "ground_state": {"method": "r²SCAN", "program": "dft", "energy_above_hull_meV_per_atom": 33, "magnetic_order": "none"}, "notes_on_the_results": {"notes": ["At Ag2, a coarser mesh of k-points changes the gradient by 14%.", "By Löwdin's projections, Ag1's d orbitals hold 9.75 electrons, and dxy + dx²−y² − (dxz + dyz)/2 − dz² is −0.02, with z along the axis of Vzz; Ag2's d orbitals hold 9.73 electrons, and dxy + dx²−y² − (dxz + dyz)/2 − dz² is 0.00, with z along the axis of Vzz; Ag3's d orbitals hold 9.75 electrons, and dxy + dx²−y² − (dxz + dyz)/2 − dz² is +0.01, with z along the axis of Vzz. These counts move charge from anions to cations, so they compare only between sites with like neighbours, and to about 0.03 electron. A positive imbalance makes Vzz more positive, but uneven p orbitals, which aren't counted, often outweigh it.", "At Y1, Y2 and Sn, a coarser mesh of k-points may change the gradient by up to a quarter, or by 0.04 × 10²¹ V/m² where it is small."]}, "run_times": {"this_property": ["r²SCAN single point with electric field gradients, 2 runs (12 atoms): 7 s (320 k-points) and 17 s (648 k-points) on 16 vCPUs (AMD EPYC).", "r²SCAN single point (12 atoms, 320 k-points): 16 s on 16 vCPUs (AMD EPYC).", "Together these used 11 vCPU-minutes."]}}